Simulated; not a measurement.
{"formula": "Ti8NiSb2", "space_group": "C2/m", "property": "relaxed structure and formation energy", "method": {"name": "r²SCAN", "program": "dft", "known_error": "On alloys and other crystals with few anions or none in our tests, it missed measured formation enthalpies by 0.05 eV per atom and volumes by 1.5% on average. Its competing phases and elements may have used any of our builds. Put on one zero, their energies agreed within 0.13 meV per atom in nine of ten, but about one magnetic run in fifty ended in another state."}, "notes": ["A learned potential took the relaxation's first steps, and DFT finished it. No distortion of lower symmetry was looked for, except any that an order of spins or orbitals brings, so the crystal may be unstable against one.", "The values with spin–orbit coupling rest on a further run, with no atom moved and the spins started along c. All the others leave it out.", "The hull is built from a list of measured and predicted phases of these elements, in the same method. Most of those were relaxed by a learned potential and then loosely by DFT, which in a few left the potential's cell as it was.", "In our tests the cohesive energies of 22 transition metals missed by 0.4 eV per atom on average, and a compound carries its elements' errors in proportion.", "The states at the Fermi level are averaged over about 0.1 eV.", "A label such as Ti1 counts that element's sites, in the structure's order.", "The formation energy is relative to ω-Ti (lower in r²SCAN than its usual form), ferromagnetic fcc Ni and rhombohedral Sb.", "Our list of phases has no other structure of this formula, so none was compared.", "r²SCAN can give a metal moments that are too large, or that the real one lacks, and can choose the wrong order."], "values": {"formation_energy_eV_per_atom": -0.32, "energy_above_hull_meV_per_atom": 79, "cohesive_energy_eV_per_atom": 4.61, "band_gap_eV": 0.0, "states_at_fermi_level_per_eV_per_atom": 0.82, "unenhanced_sommerfeld_coefficient_mJ_per_K2_per_mol_of_atoms": 1.93, "density_g_per_cm3": 6.09, "volume_Å3_per_atom": 16.98, "magnetic_order": "antiferromagnetic", "kind_of_order_is_decided_in_this_method": true, "net_moment_μB_per_formula_unit": 0.0, "formation_energy_with_spin_orbit_eV_per_atom": -0.319, "band_gap_with_spin_orbit_eV": 0.0, "states_at_fermi_level_with_spin_orbit_per_eV_per_atom": 0.82, "dimensions_of_bonding": 3, "is_polar": false, "nearest_neighbours_Å": {"Ti–Ni": 2.41, "Ti–Ti": 2.55, "Ti–Sb": 2.8}, "neighbours": {"Ti1": "8 Ti at 2.55 to 3.12 Å, 1 Ni at 2.60 Å and 2 Sb at 2.85 Å", "Ti2": "1 Ni at 2.41 Å, 8 Ti at 2.73 to 3.28 Å and 3 Sb (2 at 2.83 and 1 at 2.89 Å) [distorted anticuboctahedron]", "Ti3": "4 Sb (1 at 2.80, 1 at 3.03 and 2 at 3.04 Å) and 8 Ti at 2.82 to 3.28 Å", "Ti4": "9 Ti at 2.80 to 3.12 Å, 2 Ni at 2.81 Å and 3 Sb (1 at 2.96, 1 at 2.98 and 1 at 3.28 Å)", "Ni": "8 Ti (2 at 2.41, 2 at 2.60 and 4 at 2.81 Å) [cube]", "Sb": "12 Ti at 2.80 to 3.28 Å"}, "shortest_distances_of_other_pairs_Å": {"Ni–Sb": 3.45}, "lowest_mixture_of_other_formulas": [{"formula": "Ti3Sb", "space_group": "Pm-3n", "share_of_atoms": 0.727, "formation_energy_eV_per_atom": -0.444, "structure_is_from": "the Materials Project"}, {"formula": "Ti2Ni", "space_group": "Fd-3m", "share_of_atoms": 0.273, "formation_energy_eV_per_atom": -0.28, "structure_is_from": "the Materials Project"}], "energy_above_that_mixture_meV_per_atom": 79}, "structure": {"cell": {"a": 15.041, "b": 4.679, "c": 5.309, "beta": 91.78}, "sites": [["Ti", "4i", 0.0812, 0, 0.5754], ["Ti", "4i", 0.1563, 0, 0.1138], ["Ti", "4i", 0.2673, 0, 0.6564], ["Ti", "4i", 0.457, 0, 0.7304], ["Ni", "2a", 0, 0, 0], ["Sb", "4i", 0.3473, 0, 0.1873]], "relaxed_in": "r²SCAN", "before_relaxation": {"source": "a calculated one from the Alexandria database", "space_group": "C2/m", "cell": {"a": 15.151, "b": 4.67, "c": 5.322, "beta": 91.68}, "sites": [["Ti", "4i", 0.0819, 0, 0.5751], ["Ti", "4i", 0.1569, 0, 0.1161], ["Ti", "4i", 0.2673, 0, 0.6605], ["Ti", "4i", 0.457, 0, 0.7302], ["Ni", "2a", 0, 0, 0], ["Sb", "4i", 0.3465, 0, 0.1903]]}}, "run_times": {"relaxation_and_ground_state": ["The learned potential PET-OMat, first guess at the structure, which DFT may not use (11 atoms): 8 s on 4 vCPUs (Intel Xeon).", "r²SCAN single point, 2 runs (11 atoms): 34 s (240 k-points, light settings) and 35 s (60 k-points, spin-polarised) on 4 vCPUs (Intel Xeon).", "r²SCAN single point, 35 runs: from 11 s (11 atoms, 240 k-points, spin-polarised, light settings) to 84 s (22 atoms, 120 k-points, spin-polarised, light settings) on 16 vCPUs, summing to 22 min.", "r²SCAN relaxation, 5 runs: from 13 s (11 atoms, 192 k-points, 7 steps) to 79 s (22 atoms, 96 k-points, spin-polarised, 7 steps) on 16 vCPUs, summing to 4.6 min.", "r²SCAN single point with band energies (22 atoms, 288 k-points, bands at 193 k-points, spin-polarised): 80 s on 16 vCPUs (AMD EPYC).", "r²SCAN single point with density of states (22 atoms, 48 k-points, 384-point k-mesh for the density of states, spin-polarised): 29 s on 16 vCPUs (AMD EPYC).", "r²SCAN+SOC single point with density of states (22 atoms, 48 k-points, 384-point k-mesh for the density of states): 2.6 min on 16 vCPUs (AMD EPYC).", "Together these used 8.3 vCPU-hours."]}}